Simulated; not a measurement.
{"material": "amorphous SiO₂/largely crystalline HfO₂ with an oxide layer of 75% Sr and 25% Eu", "family": "dipole layers between amorphous silica and largely crystalline hafnia", "design": {"dopant": "Eu", "codopant": "Sr", "share": 75}, "added_cations_1e14_per_cm2": {"Eu": 1.81, "Sr": 5.44}, "method": "Learned potentials made this structure. NEP89 quenched the two films, and PET-MAD relaxed them, and then, with every mass set to 25 u, melted the middle of the stack at 5000 K, held it at 3200 K for 4.5 ps, cooled it to 1400 K in 9 ps and then to 100 K, and relaxed it. r²SCAN in VASP at 420 eV (PAW, Γ point, dipole correction) then relaxed it for up to 12 steps, towards 0.12 eV/Å. Atoms tagged 0 stayed where the potentials put them, and those tagged 2 moved as one body. A threshold shift is the vacuum step of a blank, which is the same stack with a layer of HfO₂, less this stack's. The learned potential is poor for open 4f shells, so it melted Y in place of Eu, and only the DFT relaxation tells the two apart. There Eu is trivalent, with its 4f electrons held in the core, so their levels are left out of the gap. Our DFT code has no PAW file of Eu, Gd or Yb with 4f in the core, so VASP calculated these cells. The undoped ones are our DFT code's.", "check_against_measurements": "This method missed its check: for six elements, differences between mean shifts were 0.32 V off, where 0.25 was allowed and predicting no change gives 0.44. That supports a large change's direction, and not its size. The other quantities are unchecked. No measured shift was compared for Eu. Measured with Sr alone, in other stacks: the most negative of five caps of unknown dose (Kirsch et al., Applied Physics Letters, 2008), whose shifts were 0.25 to 0.6 V in size (Sivasubramani et al., VLSI Symposium 2007).", "limits": "There is no silicon channel, gate metal or fixed charge, and the layer was put at the interface by hand. The potentials have no explicit long-range electrostatics. PET-MAD's energies favour large dipoles more than r²SCAN's do, so it probably exaggerates differences between layers. The slab's free faces can set its gap. The melt's height is fixed by an assumed volume for each oxide, which the added thickness mostly repeats.", "note": "This is one small glass. Its step scatters from glass to glass by 0.6 to 1.2 V, depending on the layer, so only the mean of many is a prediction. A state's shares are of its weight inside VASP's PAW spheres, and another division would give other shares.", "zero_of_the_shifts": "The blank only adds HfO₂ to HfO₂, which should shift nothing, yet its vacuum step lies 0.26 ± 0.05 V from that of the stack with no layer, for an unknown cause. So the zero of these shifts is unsure by about that much, and those from the blank were mostly more negative than the measured ones.", "threshold_shift_of_all_cells_V": {"mean": -1.008, "standard_error": 0.083, "cells": 128, "mean_from_the_stack_with_no_layer": -0.743}, "r2SCAN": {"vacuum_step_hafnia_less_silica_eV": -0.079, "slab_gap_eV": 3.761, "highest_filled_state_shares": {"Si": 0.0, "O": 0.92, "Hf": 0.04, "Sr": 0.0, "Eu": 0.04}, "lowest_empty_state_shares": {"Si": 0.0, "O": 0.17, "Hf": 0.82, "Sr": 0.0, "Eu": 0.01}, "threshold_shift_V": -1.754, "largest_force_left_eV_per_angstrom": 0.139, "dopants": {"Eu": {"effective_coordination_number": 6.21, "oxygen_bond_angstrom": 2.337, "share_of_its_oxygens_on_Si": 0.23, "share_of_its_oxygens_on_Hf": 0.85}, "Sr": {"effective_coordination_number": 5.54, "oxygen_bond_angstrom": 2.508, "share_of_its_oxygens_on_Si": 0.54, "share_of_its_oxygens_on_Hf": 0.61}}, "Si_O_Si_bridges": 39, "oxygens_on_one_Si": 18, "O_O_bonds": 0}, "structure_from_the_learned_potentials": {"cell_angstrom": [10.5, 10.5, 29.0], "elements": "Si O O O O Si O Si O O O O O O O O Si O O O O Si Si O Si Si Si Si O O O O O O O O O Si O O O Si Si O O O Si O Si Si Si Si O O Si O O O O O O O Si Si O O Si Si O Si O O Hf O O O Hf O O Hf O Hf Hf Hf O O O Hf Hf Hf O O O O O O O O O O O Hf O Hf Hf O O O Hf Hf O Hf O Hf O O O O O Hf Hf O O O O O Hf O O O O Hf Hf O Hf O O O O O O O Hf Hf Sr Sr Sr Eu O O O O Sr Eu O O O Sr O Sr O", "tags": "11111001100110100000000001110111011111111100100110011011011010110000000121211111112121121212121212212222112111111121222221222111221221112222122211111111111111111", "positions_angstrom": [[1.726, 9.878, 11.589], [6.11, 1.384, 11.932], [10.352, 0.63, 14.581], [0.704, 6.015, 12.361], [4.356, 10.392, 10.656], [8.188, 0.898, 6.862], [1.486, 5.811, 5.213], [5.357, 10.466, 12.002], [2.764, 4.53, 11.478], [5.612, 6.841, 7.209], [10.018, 4.666, 8.472], [8.337, 2.419, 10.727], [3.418, 6.538, 13.566], [2.063, 1.444, 7.833], [8.581, 9.076, 10.568], [3.98, 1.221, 5.884], [5.26, 0.381, 6.455], [0.76, 6.857, 7.528], [5.217, 0.581, 8.056], [10.128, 4.132, 5.966], [8.543, 2.496, 7.188], [6.962, 6.324, 8.008], [1.515, 7.2, 6.122], [6.756, 0.891, 6.05], [4.861, 9.972, 9.164], [3.47, 6.394, 17.084], [9.958, 2.427, 10.763], [10.042, 0.427, 13.051], [9.312, 0.175, 5.888], [4.592, 10.172, 13.394], [8.215, 5.566, 11.402], [3.304, 1.225, 15.094], [3.102, 7.544, 6.336], [0.297, 9.603, 12.372], [6.398, 9.224, 12.095], [2.397, 8.411, 11.729], [6.243, 9.298, 9.581], [1.273, 4.982, 11.242], [1.609, 10.377, 10.038], [10.408, 1.701, 9.368], [6.377, 5.671, 9.389], [6.559, 9.723, 17.547], [1.259, 4.335, 5.926], [4.125, 8.691, 8.471], [1.461, 5.856, 9.809], [7.865, 5.227, 7.142], [2.407, 1.551, 6.203], [6.192, 3.826, 11.3], [6.695, 5.394, 11.012], [0.943, 5.465, 8.349], [9.067, 4.085, 7.221], [7.77, 9.143, 9.165], [5.783, 8.567, 18.378], [0.387, 9.993, 7.752], [8.037, 9.131, 12.13], [10.45, 1.644, 12.071], [1.448, 0.438, 5.507], [8.477, 0.059, 12.779], [5.44, 3.16, 14.961], [7.754, 7.709, 8.441], [0.154, 3.857, 10.942], [8.077, 10.421, 8.207], [7.16, 2.626, 11.83], [3.091, 0.063, 14.003], [0.643, 8.482, 5.569], [5.111, 9.277, 6.13], [0.287, 9.986, 6.129], [4.492, 8.036, 7.014], [2.027, 2.975, 5.469], [0.948, 0.635, 8.753], [1.867, 4.512, 7.429], [2.376, 9.192, 14.505], [8.489, 9.756, 22.249], [2.148, 6.105, 16.192], [4.608, 9.749, 23.735], [3.363, 2.977, 20.066], [4.725, 1.215, 19.552], [6.197, 2.72, 20.174], [0.64, 4.157, 17.98], [0.204, 5.58, 16.37], [5.23, 2.833, 18.013], [4.571, 7.745, 19.658], [0.654, 0.995, 23.346], [1.793, 7.46, 13.578], [7.374, 1.007, 21.965], [9.592, 6.461, 17.667], [0.989, 9.675, 20.075], [5.906, 1.002, 23.359], [10.111, 0.77, 19.7], [3.246, 6.24, 22.254], [1.229, 1.184, 18.515], [1.799, 9.742, 23.773], [0.691, 8.958, 17.586], [4.608, 6.244, 23.736], [8.536, 6.329, 20.147], [1.801, 6.24, 23.773], [9.115, 1.22, 18.015], [7.054, 6.256, 23.787], [1.804, 2.741, 23.772], [9.626, 4.207, 15.342], [4.658, 4.5, 21.771], [0.656, 7.993, 23.35], [4.654, 0.997, 21.774], [0.656, 4.493, 23.349], [2.07, 4.647, 19.424], [3.192, 7.682, 18.138], [4.611, 2.752, 23.728], [7.924, 4.291, 18.112], [5.006, 1.656, 16.307], [2.155, 9.906, 18.481], [3.768, 0.726, 17.858], [7.512, 2.349, 18.476], [3.522, 4.984, 18.041], [9.441, 4.781, 19.421], [9.901, 1.007, 21.762], [0.678, 5.936, 19.833], [9.906, 8.001, 21.766], [4.659, 7.992, 21.777], [9.859, 9.756, 23.72], [5.905, 4.502, 23.361], [8.492, 6.256, 22.254], [3.376, 6.043, 20.235], [7.376, 8.004, 21.969], [7.054, 2.754, 23.781], [7.051, 9.754, 23.778], [7.223, 2.148, 16.447], [5.068, 4.318, 19.626], [6.455, 0.472, 18.677], [2.128, 0.992, 21.958], [9.86, 6.251, 23.728], [9.005, 2.774, 20.055], [8.49, 2.757, 22.25], [3.244, 9.743, 22.256], [5.793, 10.295, 16.22], [7.427, 3.63, 15.11], [3.755, 9.767, 20.04], [9.903, 4.504, 21.765], [2.132, 7.991, 21.964], [7.376, 4.509, 21.97], [2.128, 4.492, 21.959], [7.277, 5.601, 14.801], [9.862, 2.752, 23.722], [5.907, 8.0, 23.363], [3.244, 2.744, 22.251], [0.294, 2.056, 16.473], [9.761, 9.056, 15.74], [4.321, 4.321, 13.193], [10.083, 8.001, 19.465], [8.824, 9.773, 20.113], [8.36, 7.965, 13.168], [4.836, 6.591, 16.3], [5.63, 6.23, 11.886], [3.754, 6.771, 10.561], [9.064, 5.907, 13.349], [0.09, 6.923, 14.768], [7.814, 3.033, 13.25], [5.807, 6.118, 19.441], [7.094, 6.571, 17.434], [7.904, 8.976, 17.123], [5.592, 7.568, 14.159], [2.398, 0.514, 12.569]]}, "structure_after_r2SCAN": {"cell_angstrom": [10.5, 10.5, 29.0], "elements": "Si O O O O Si O Si O O O O O O O O Si O O O O Si Si O Si Si Si Si O O O O O O O O O Si O O O Si Si O O O Si O Si Si Si Si O O Si O O O O O O O Si Si O O Si Si O Si O O Hf O O O Hf O O Hf O Hf Hf Hf O O O Hf Hf Hf O O O O O O O O O O O Hf O Hf Hf O O O Hf Hf O Hf O Hf O O O O O Hf Hf O O O O O Hf O O O O Hf Hf O Hf O O O O O O O Hf Hf Sr Sr Sr Eu O O O O Sr Eu O O O Sr O Sr O", "tags": "11111001100110100000000001110111011111111100100110011011011010110000000121211111112121121212121212212222112111111121222221222111221221112222122211111111111111111", "positions_angstrom": [[1.643, 9.858, 11.566], [6.214, 1.431, 11.754], [10.388, 0.739, 14.448], [0.921, 5.983, 12.373], [4.352, 10.435, 10.631], [8.188, 0.898, 6.862], [1.486, 5.811, 5.213], [5.389, 10.575, 11.933], [2.976, 4.547, 11.526], [5.612, 6.841, 7.209], [10.018, 4.666, 8.472], [8.381, 2.564, 10.57], [3.688, 6.792, 13.323], [2.063, 1.444, 7.833], [8.57, 9.107, 10.556], [3.98, 1.221, 5.884], [5.26, 0.381, 6.455], [0.76, 6.857, 7.528], [5.217, 0.581, 8.056], [10.128, 4.132, 5.966], [8.543, 2.496, 7.188], [6.962, 6.324, 8.008], [1.515, 7.2, 6.122], [6.756, 0.891, 6.05], [4.861, 9.972, 9.164], [3.61, 6.126, 16.684], [9.998, 2.512, 10.658], [9.992, 0.488, 12.951], [9.312, 0.175, 5.888], [4.606, 10.423, 13.333], [8.39, 5.548, 11.16], [3.222, 1.306, 14.993], [3.102, 7.544, 6.336], [0.205, 9.625, 12.324], [6.374, 9.292, 12.076], [2.321, 8.414, 11.728], [6.235, 9.284, 9.573], [1.476, 4.956, 11.235], [1.569, 10.351, 10.019], [10.432, 1.757, 9.281], [6.368, 5.663, 9.363], [6.594, 9.418, 17.137], [1.259, 4.335, 5.926], [4.125, 8.691, 8.471], [1.583, 5.806, 9.78], [7.865, 5.227, 7.142], [2.407, 1.551, 6.203], [6.273, 3.916, 11.327], [6.826, 5.442, 10.95], [0.943, 5.465, 8.349], [9.067, 4.085, 7.221], [7.765, 9.144, 9.156], [5.894, 8.264, 18.025], [0.387, 9.993, 7.752], [8.017, 9.146, 12.109], [10.401, 1.641, 11.93], [1.448, 0.438, 5.507], [8.429, 0.071, 12.791], [5.661, 3.006, 14.791], [7.754, 7.709, 8.441], [0.325, 3.859, 10.933], [8.077, 10.421, 8.207], [7.249, 2.684, 11.737], [3.06, 0.135, 13.894], [0.643, 8.482, 5.569], [5.111, 9.277, 6.13], [0.287, 9.986, 6.129], [4.492, 8.036, 7.014], [2.027, 2.975, 5.469], [0.948, 0.635, 8.753], [1.867, 4.512, 7.429], [2.417, 9.24, 14.434], [8.669, 9.443, 21.852], [2.339, 5.97, 15.65], [4.788, 9.436, 23.338], [3.555, 2.679, 19.683], [4.9, 0.914, 19.191], [6.403, 2.41, 19.745], [0.839, 3.962, 17.606], [0.376, 5.448, 16.042], [5.349, 2.564, 17.645], [4.706, 7.425, 19.289], [0.834, 0.682, 22.949], [1.946, 7.42, 13.602], [7.554, 0.694, 21.569], [9.71, 6.12, 17.409], [1.173, 9.396, 19.723], [6.086, 0.689, 22.963], [10.302, 0.468, 19.322], [3.426, 5.927, 21.858], [1.466, 0.928, 18.247], [1.979, 9.429, 23.377], [0.872, 8.697, 17.243], [4.788, 5.931, 23.34], [8.647, 5.956, 19.759], [1.981, 5.927, 23.377], [9.37, 0.89, 17.587], [7.234, 5.943, 23.391], [1.984, 2.428, 23.376], [9.874, 4.127, 15.002], [4.838, 4.187, 21.375], [0.837, 7.68, 22.954], [4.835, 0.684, 21.377], [0.836, 4.18, 22.952], [2.234, 4.351, 19.09], [3.342, 7.393, 17.746], [4.792, 2.439, 23.332], [8.15, 3.871, 17.475], [5.162, 1.437, 15.979], [2.344, 9.626, 18.147], [3.943, 0.425, 17.528], [7.746, 1.962, 18.058], [3.563, 4.716, 17.606], [9.606, 4.493, 18.97], [10.081, 0.694, 21.365], [0.821, 5.597, 19.512], [10.086, 7.688, 21.37], [4.839, 7.679, 21.38], [10.039, 9.443, 23.323], [6.085, 4.189, 22.965], [8.672, 5.943, 21.858], [3.528, 5.74, 19.834], [7.557, 7.691, 21.572], [7.234, 2.44, 23.385], [7.231, 9.441, 23.382], [7.319, 1.689, 16.08], [5.238, 3.985, 19.258], [6.593, 0.175, 18.248], [2.308, 0.679, 21.561], [10.04, 5.938, 23.331], [9.183, 2.482, 19.617], [8.67, 2.444, 21.854], [3.424, 9.43, 21.86], [5.76, 9.948, 15.833], [7.661, 3.431, 15.057], [3.923, 9.446, 19.672], [10.083, 4.191, 21.369], [2.312, 7.678, 21.568], [7.556, 4.196, 21.574], [2.308, 4.179, 21.563], [7.416, 5.378, 14.696], [10.042, 2.439, 23.325], [6.087, 7.687, 22.967], [3.424, 2.431, 21.854], [0.864, 1.955, 16.178], [9.844, 9.14, 15.515], [4.605, 4.566, 13.338], [10.243, 7.702, 19.094], [8.974, 9.504, 19.72], [8.322, 7.942, 13.108], [4.99, 6.267, 15.913], [5.903, 6.361, 11.883], [3.887, 6.856, 10.724], [9.139, 5.817, 13.208], [0.136, 6.933, 14.665], [7.995, 2.998, 13.131], [5.92, 5.792, 19.027], [7.256, 6.29, 17.086], [7.903, 8.658, 16.629], [5.819, 7.784, 14.138], [2.324, 0.53, 12.487]]}, "run_times": ["melt and quench of 2 cells with the learned potential PET-MAD, 64 runs (161 atoms): 1,931 to 5,747 s each on 4 vCPUs (AMD EPYC, Intel Xeon).", "r²SCAN relaxation in VASP, 128 runs (161 atoms): 1,063 to 5,224 s each on 16 vCPUs (AMD EPYC, Intel Xeon).", "HSE06 single point in VASP, 4 runs (161 atoms): 1,303 to 2,457 s each on 16 vCPUs (AMD EPYC, Intel Xeon)."]}